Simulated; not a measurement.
{"formula": "Cu2GeSe3", "space_group": "Cc", "property": "point defect", "of": {"defect": "interstitial Se"}, "method": {"name": "HSE06 supercell at one k-point, with the atoms held where r²SCAN left them after a search in PBEsol, and corrected for its size", "program": "VASP 6.6.1, with our DFT code for the band gap and the permittivities, and pydefect 0.10.1 for the correction", "known_error": "This sort of defect wasn't checked systematically, but donors' levels deeper than 0.1 eV were 0.3 eV from measured ones on average, and anion vacancies' 0.5 eV; those tests had no host whose gap r²SCAN closes."}, "notes": ["Charges from 0 to −2 were calculated, in a supercell of 48 atoms whose images lie 10.4 Å apart. There, at one mean-value k-point, away from Γ, VASP relaxed nine defect structures with PBEsol, and then, with r²SCAN, the best at each charge that the defect held. A relaxation stops, often at its first step in the second functional, once it is predicted to gain under 4 meV more in the first or 8 meV in the second, and that gain is counted. One that runs out of steps may have up to 50 meV left. The size correction (after Kumagai and Oba) uses a static permittivity of 14.4 to 19.3 by axis, from our DFT code's perturbation theory with r²SCAN. That functional gives this crystal a direct gap of only 0.12 eV, so the permittivity is a rough one, from a coarse k-mesh that avoids the points of high symmetry.", "VASP then ran HSE06 on one of the defect's structures and on the perfect cell, with the atoms held. Those are the states that were stable in r²SCAN or might become so, and the hybrid hasn't tested any other charge. The valence-band top is the perfect cell's highest level, moved by r²SCAN's step from its k-point to the true top, and the gap of 0.5 eV is HSE06's by our DFT code.", "Only its likeliest places were calculated, so a lower one may have been missed. Only the nearest neighbours are listed, so longer bonds may be left out.", "The remaining notes are on the crystal's structure and ground state.", "r²SCAN puts Cu's and Ag's filled d levels too high, so such a compound's gap is typically 0.6 to 1.1 eV too narrow, and can close."], "values": {"host_band_gap_eV": 0.46, "stable_charges": [0], "further_charges_may_be_stable": true, "transition_levels": []}, "structure": {"cell": {"a": 6.784, "b": 11.822, "c": 6.826, "beta": 109.16}, "sites": [["Cu", "4a", 0, 0.0842, 0], ["Cu", "4a", 0.0117, 0.2521, 0.5025], ["Ge", "4a", 0.0228, 0.4129, 0.0196], ["Se", "4a", 0.3798, 0.0847, 0.1314], ["Se", "4a", 0.3851, 0.2498, 0.6321], ["Se", "4a", 0.3931, 0.4151, 0.1281]], "relaxed_in": "r²SCAN", "starting_structure": "a measured one from the Crystallography Open Database"}, "ground_state": {"method": "r²SCAN", "program": "our DFT code", "energy_above_hull_meV_per_atom": 12, "magnetic_order": "none"}, "notes_on_the_results": {"notes": ["The defect is neutral at every Fermi level, with no level found in the gap. No positive state was found to be stable in the gap. No negative state was found to be stable in the gap.", "Counting from the valence-band top, the study from r²SCAN's energies, in the same gap, has no level in the gap.", "At a charge of 0, it has 1 Se at 2.33 Å, 1 Ge at 2.34 Å and 1 Cu at 2.68 Å, and one Se atom has moved 0.9 Å away from it.", "No run was made at a positive charge, since the search stops where PBEsol shows no level of the defect's own for more holes, so such a state isn't ruled out."]}, "run_times": {"this_property": ["Our DFT code, r²SCAN single point (12 atoms, 36 k-points): 11 s on 4 vCPUs (Intel Xeon 6975P-C).", "Our DFT code, HSE06 single point with band energies, 2 runs (12 atoms, 4×4×4 k-mesh): 3.0 min (bands at 4 k-points) and 3.8 min (bands at 5 k-points) on 16 vCPUs (AMD EPYC).", "Our DFT code, HSE06 single point (12 atoms, 4×4×4 k-mesh): 2.2 min on 16 vCPUs (AMD EPYC).", "Our DFT code, r²SCAN single point with band energies (12 atoms, 80 k-points, bands at 4 k-points): 23 s on 4 vCPUs (AMD EPYC).", "Our DFT code, r²SCAN DFPT permittivity and Born charges with their ground state (12 atoms, 36 k-points): 4.6 min on 16 vCPUs (AMD EPYC).", "Our DFT code, r²SCAN DFPT Γ-point phonons with their ground state (12 atoms, 36 k-points): 34 min on 16 vCPUs (AMD EPYC).", "pydefect, finite-size charge corrections, 5 runs: 2 to 3 s each on 4 vCPUs (AMD EPYC), summing to 13 s.", "Its runs, timed or not, include those on the perfect crystal, and the semilocal search for the defect's structures."]}}